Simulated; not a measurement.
{"film": "amorphous InGaZnO₄", "gas": "He", "method": "Plane-wave PAW DFT in VASP 6.6.1, at Γ, in fixed periodic cells with one neutral molecule or atom of the gas. The learned potential PET-MAD-S 1.6, with D3, proposed the sites and paths, and chose the optimiser's steps. Any structure here was then relaxed on r²SCAN+rVV10's own forces, with a cutoff of 400 eV and VASP's standard PAW datasets for most non-metals. Those settings also gave the vibrations, and leave multiple bonds such as N₂'s about 1% too long. Energies are single points at those structures, with more accurate datasets and a cutoff of 600 eV, in r²SCAN+rVV10, rev-vdW-DF2, PBE0-D3(BJ) and r²SCAN. The last lacks long-range dispersion, and any of them may prefer another site or path than the first's. Spin is assumed to be absent. Energies have no zero-point or thermal term, unless they say so.", "cells": "The film is modelled by 6 periodic cells, with no surface, which were chosen from 8 for a low energy and a wide gap. First the learned potential PET-MAD-S 1.6 quenched them from the melt at a median of about 60 K/ps, with springs to keep hot anions from pairing. r²SCAN, in an earlier build of our DFT code, then aged each by keeping whichever of over 100 local disturbances lowered it, and r²SCAN+rVV10 relaxed it to zero stress. This case tried 5 of them, with their atoms relaxed again in VASP.", "check_against_measurements": "This case has no verdict of its own. r²SCAN+rVV10's medians, with zero-point energy, were compared with measurements by marks that were set beforehand. For He, Ne, H₂, O₂, Ar and N₂ in plain, melt-quenched amorphous SiO₂ they're 0.07 eV from silica glass's heats of solution on average, and five bind too strongly. That passes the mark of 0.1 eV, but is 64% of their mean size, so it shows little more than that they're small. SiO₂ of ordinary density that was built by bond switching does the same.", "known_errors": "These are in r²SCAN+rVV10, with percentages of the values' mean size. A case's cells scatter by 0.12 eV (33%) on average, as a standard deviation, so a median of five is itself rough. In cells of 22 films, nearly all of light elements, eight k-points, relaxing at the final settings, or single points in a second code (our DFT code) each moved the value by at most 0.006 eV (under 2%) on average, as did eight copies of the cell with one molecule, in the learned potential. A harder search from another seed found a site more than 0.05 eV lower in 1 of 30 cells, by 0.38 eV (57% of that one).", "film_alone": {"atoms_in_a_cell": {"Ga": 15, "In": 15, "O": 60, "Zn": 15}, "density_g_per_cm3": 6.11, "median_gap_at_Γ_eV": {"r²SCAN+rVV10": 1.43, "rev-vdW-DF2": 0.98, "PBE0-D3(BJ)": 3.34, "r²SCAN": 1.48}}, "definitions": "A cell's energy of solution is that of moving one molecule or atom from the vacuum to the lowest site found in that cell, and is negative where it binds. The gas has to stay whole, with no new covalent bond, though it may bind to a metal's ion, and H₂O, NH₃, HF and H₂ to any cation. The potential relaxed it from dozens of starts in each cell, and r²SCAN+rVV10 from the lowest few of those. A real film also has rare sites that cells so small lack, which could hold the first of a gas more tightly. The gas's vibrations are harmonic, with the film held. One whose force constant is negative or under 0.05 eV/Å² is listed as soft, and is raised to that wherever it's used. The film's strain energy is that of its atoms as they stand, with the gas taken away, minus the relaxed film's. Two of the film's atoms count as bonded up to 0.33 Å beyond their covalent radii's sum, but not a metal to a metal, Si or Ge, nor two cations that only share an edge. A bond is listed as broken or made only if their distance also changes by more than 0.5 Å.", "cells_with_a_value": 5, "median_energy_of_solution_eV": {"r²SCAN+rVV10": 0.24, "rev-vdW-DF2": 0.26, "PBE0-D3(BJ)": 0.32, "r²SCAN": 0.32}, "methods_with_dispersion_agree": {"on_the_sign": true, "spread_eV": 0.08, "as_a_percent_of_r²SCAN+rVV10's": 33}, "r²SCAN+rVV10's_median_with_the_gas's_zero-point_energy_eV": 0.29, "by_cell": {"cell 1": {"energy_above_the_free_gas_eV": {"r²SCAN+rVV10": 0.41, "rev-vdW-DF2": 0.51, "PBE0-D3(BJ)": 0.44, "r²SCAN": 0.48}, "r²SCAN+rVV10": {"zero-point_energy_above_the_free_gas's_eV": 0.05, "gas's_wavenumbers_per_cm": [160, 280, 400], "nearest_contacts_Å": "He···O 2.38, He···O 2.48, He···O 2.48, He···In 2.60, He···O 2.80, He···O 2.85", "gas's_Bader_charge": -0.03, "from_its_centre_to_the_untouched_film's_nearest_atom_Å": 1.87, "film's_largest_move_Å": "Zn 0.91", "film's_strain_energy_eV": 0.21, "film's_bonds_changed": {"broken": {"In–O": 1, "Zn–O": 1}, "made": {"In–O": 1, "Zn–O": 1}}, "film's_atoms_within_4_Å_of_that_centre": "O -2.35 -0.30 0.21; O 1.73 1.64 -0.68; O 1.74 -1.75 -0.22; In 0.43 1.47 2.10; O -0.88 1.37 -2.28; O -1.11 -2.03 -1.66; O -1.02 2.52 0.88; O 1.94 -0.01 2.26; O -1.47 0.60 2.55; Ga 0.69 -2.51 -1.50; In 2.68 -0.15 -1.37; Ga -2.14 -1.04 1.92; Ga -2.57 1.51 0.77; Ga 0.66 2.32 -2.04; Zn -0.55 -0.37 -3.19; O 1.29 -0.99 -2.85; Ga -2.86 -1.10 -1.42; O -0.87 -2.15 2.58; In 3.00 -1.66 1.49; O 2.08 2.82 1.74; In 0.06 -3.61 1.51"}}, "cell 2": {"energy_above_the_free_gas_eV": {"r²SCAN+rVV10": 0.34, "rev-vdW-DF2": 0.43, "PBE0-D3(BJ)": 0.35, "r²SCAN": 0.4}, "r²SCAN+rVV10": {"zero-point_energy_above_the_free_gas's_eV": 0.05, "gas's_wavenumbers_per_cm": [60, 320, 490], "nearest_contacts_Å": "He···O 2.32, He···O 2.35, He···Zn 2.49, He···Zn 2.59, He···O 2.62, He···O 2.64", "gas's_Bader_charge": -0.04, "from_its_centre_to_the_untouched_film's_nearest_atom_Å": 2.2, "film's_largest_move_Å": "O 0.13", "film's_strain_energy_eV": 0.04, "film's_bonds_changed": "none", "film's_atoms_within_4_Å_of_that_centre": "O -0.43 1.71 1.51; O 0.71 -1.89 -1.19; Zn 0.99 2.25 0.44; Zn 2.28 -0.63 -1.05; O -2.50 0.01 -0.76; O 2.45 0.97 0.18; Zn -2.42 -0.22 1.15; In -1.32 -1.29 -1.96; Zn 0.25 -2.76 0.46; O -1.39 -2.18 1.17; O 1.41 -0.15 2.56; O 0.56 2.54 -1.47; O -0.31 0.23 -3.15; Ga -0.07 0.84 3.17; Ga 1.09 1.41 -2.82; O -1.67 -0.16 2.90; Ga 3.11 0.44 1.87; O 2.55 0.33 -2.67; Ga -1.85 2.84 1.59; Ga -1.00 3.43 -1.71; O 1.68 -3.12 1.82"}}, "cell 3": {"energy_above_the_free_gas_eV": {"r²SCAN+rVV10": 0.07, "rev-vdW-DF2": 0.12, "PBE0-D3(BJ)": 0.07, "r²SCAN": 0.13}, "r²SCAN+rVV10": {"zero-point_energy_above_the_free_gas's_eV": 0.04, "gas's_wavenumbers_per_cm": [120, 210, 300], "nearest_contacts_Å": "He···O 2.55, He···Zn 2.59, He···O 2.71, He···O 2.72, He···O 2.79, He···O 2.83", "gas's_Bader_charge": -0.03, "from_its_centre_to_the_untouched_film's_nearest_atom_Å": 2.49, "film's_largest_move_Å": "O 0.08", "film's_strain_energy_eV": 0.01, "film's_bonds_changed": "none", "film's_atoms_within_4_Å_of_that_centre": "O -2.04 0.29 1.51; Zn -0.64 -1.28 -2.16; O 1.24 2.38 -0.37; O 2.66 -0.38 -0.41; O -1.16 -2.04 1.51; O 0.89 -0.12 -2.69; Ga -2.68 -1.19 0.51; Zn 1.16 1.76 -2.22; O -2.34 -1.52 -1.30; In 0.55 2.69 1.66; O 0.37 1.07 3.02; O -0.19 -3.02 -1.17; In -0.92 -0.57 3.11; Ga -0.03 -3.23 0.68; Ga 2.79 -1.58 0.98; Ga 2.49 -0.92 -2.18; O -1.09 3.24 0.49; Zn 3.00 1.77 0.28; O 2.45 -0.72 2.57; O 1.80 -3.15 0.94; O -2.14 1.09 -2.89; Ga -3.37 1.51 1.53"}}, "cell 4": {"energy_above_the_free_gas_eV": {"r²SCAN+rVV10": 0.24, "rev-vdW-DF2": 0.25, "PBE0-D3(BJ)": 0.32, "r²SCAN": 0.32}, "r²SCAN+rVV10": {"zero-point_energy_above_the_free_gas's_eV": 0.05, "gas's_wavenumbers_per_cm": [140, 310, 350], "nearest_contacts_Å": "He···O 2.55, He···Zn 2.57, He···O 2.66, He···O 2.67, He···O 2.68, He···O 2.70", "gas's_Bader_charge": -0.03, "from_its_centre_to_the_untouched_film's_nearest_atom_Å": 1.35, "film's_largest_move_Å": "O 1.25", "film's_strain_energy_eV": 0.09, "part_of_that_which_stays_once_the_film_is_relaxed_without_the_gas_eV": 0.06, "film's_bonds_changed": {"broken": {"Ga–O": 1, "In–O": 1, "Zn–O": 1}, "made": {"Ga–O": 3, "In–O": 1, "Zn–O": 1}}, "film's_atoms_within_4_Å_of_that_centre": "O 1.79 1.66 -0.74; Zn -1.61 -1.94 0.50; O -2.61 -0.48 -0.21; O -1.26 2.26 0.65; O -0.47 -1.53 2.15; O 2.14 -1.53 0.64; O -0.43 -2.60 -0.87; In -2.10 1.51 -1.05; In 1.37 -1.94 -1.51; Zn 2.76 0.38 0.75; In 0.70 2.65 1.01; O -0.14 1.20 2.91; Ga 1.78 0.84 -2.48; O 0.44 -0.06 -3.29; O -0.44 2.40 -2.31; Ga 1.40 -2.15 2.40; O 2.40 1.83 2.00; Ga -1.31 -0.30 3.38; O 2.90 -0.64 -2.10; O -2.42 0.38 -2.77; O -2.90 0.46 2.61; O 2.28 -0.63 3.20; Ga 1.57 1.03 3.51"}}, "cell 5": {"energy_above_the_free_gas_eV": {"r²SCAN+rVV10": 0.19, "rev-vdW-DF2": 0.26, "PBE0-D3(BJ)": 0.22, "r²SCAN": 0.26}, "r²SCAN+rVV10": {"zero-point_energy_above_the_free_gas's_eV": 0.05, "gas's_wavenumbers_per_cm": [200, 250, 430], "nearest_contacts_Å": "He···Ga 2.31, He···O 2.49, He···O 2.55, He···O 2.63, He···O 2.68, He···O 2.71", "gas's_Bader_charge": -0.03, "from_its_centre_to_the_untouched_film's_nearest_atom_Å": 2.27, "film's_largest_move_Å": "O 0.08", "film's_strain_energy_eV": 0.02, "film's_bonds_changed": "none", "film's_atoms_within_4_Å_of_that_centre": "Ga 1.30 1.91 0.16; O -1.06 -2.10 -0.83; O 2.49 0.40 0.41; O -1.16 -0.81 2.22; O -2.66 0.19 -0.24; O -1.03 0.77 -2.39; Zn -2.08 -1.59 0.78; O 0.45 1.88 1.98; Ga -1.77 -0.88 -2.02; O 1.73 1.39 -1.83; O -0.20 2.92 -0.37; O 1.35 -2.49 1.18; Ga -0.51 0.66 3.09; Ga 2.93 -0.14 -1.36; In 0.76 -3.07 -0.84; In -2.11 2.18 -1.31; O 2.11 -1.74 -1.95; Ga 0.50 1.23 -3.25; Zn 3.02 -1.47 1.28; Zn -1.16 3.01 1.61; In 0.01 -2.37 2.90; Zn -3.42 1.30 1.34"}}}, "run_times": ["r²SCAN+rVV10 relaxation and vibrations of the free gas, in VASP (1 atoms): 45 s on 16 vCPUs (AMD EPYC).", "single points in r²SCAN+rVV10, then rev-vdW-DF2, then r²SCAN, then PBE0-D3(BJ), in VASP, 16 runs (1 to 106 atoms): 185 to 14,260 s each on 16 vCPUs (AMD EPYC, Intel Xeon).", "r²SCAN+rVV10 relaxation of the film alone, in VASP, 10 runs (105 atoms): 602 to 3,823 s each on 16 vCPUs (AMD EPYC).", "the search for sites and paths with the learned potential PET-MAD-S 1.6, 5 runs (106 atoms): 1,759 to 4,551 s each on 16 vCPUs (AMD EPYC).", "r²SCAN+rVV10 relaxation of the gas at a site, in VASP, 16 runs (106 atoms): 357 to 1,717 s each on 16 vCPUs (AMD EPYC, Intel Xeon).", "r²SCAN+rVV10 search for the saddle at a top, in VASP, 38 runs (106 atoms): 744 to 9,199 s each on 16 vCPUs (AMD EPYC, Intel Xeon).", "r²SCAN+rVV10 relaxations from both sides of the highest top, in VASP, 5 runs (106 atoms): 3,553 to 8,781 s each on 16 vCPUs (AMD EPYC, Intel Xeon).", "single points in r²SCAN+rVV10, in VASP, 10 runs (105 atoms): 1,128 to 3,649 s each on 16 vCPUs (AMD EPYC, Intel Xeon).", "r²SCAN+rVV10 vibrations of the gas in the held film, in VASP, 10 runs (106 atoms): 811 to 1,929 s each on 16 vCPUs (AMD EPYC, Intel Xeon).", "a relaxation of the film alone, in VASP, with no result: 2,275 s on 16 vCPUs (AMD EPYC)."]}